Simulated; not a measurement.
{"formula": "Tc2Cl8F", "space_group": "C2/m", "property": "altermagnetism and spin splitting", "method": {"name": "r²SCAN+rVV10", "program": "dft", "known_error": "Its classing of a given order agreed with a second analysis for all 137 antiferromagnets in our tests, so it is as sure as the calculated order and structure."}, "notes": ["These values belong to the calculated collinear order, which may well not be the real one, and another order would have others.", "The remaining notes are on the crystal's structure and ground state.", "Without a U, r²SCAN+rVV10 can turn an insulating oxide or halide with moments into a metal.", "r²SCAN+rVV10 can give a metal moments that are too large, or that the real one lacks, and can choose the wrong order."], "values": {"is_altermagnet": false, "largest_spin_moment_within_a_sphere_μB": 1.43}, "structure": {"cell": {"a": 10.801, "b": 7.815, "c": 6.785, "beta": 101.31}, "sites": [["Tc", "4i", 0.0813, 0, 0.2941], ["Cl", "4i", 0.144, 0, 0.6438], ["Cl", "4i", 0.2764, 0, 0.2344], ["Cl", "8j", 0.0618, 0.2896, 0.2858], ["F", "2a", 0, 0, 0]], "relaxed_in": "r²SCAN+rVV10", "starting_structure": "a calculated one from the Alexandria database"}, "ground_state": {"method": "r²SCAN+rVV10", "program": "dft", "energy_above_hull_meV_per_atom": 51, "magnetic_order": "antiferromagnetic"}, "notes_on_the_results": {"notes": ["In the calculated order, spins are parallel out to 3.58 Å, and opposed in all of the Tc–Tc pairs at 4.03 Å and in none at 5.69 Å. The real crystal's pattern can be another.", "It isn't an altermagnet, since a translation takes one spin's atoms to the other's, which makes the two spins' bands the same at every k-point. None of the orders that were searched is one.", "The remaining notes are on the crystal's structure and ground state.", "The ground state's Fermi level lies about 0.3 eV below a gap of about 1.0 eV, with 2 holes between them for every 22 atoms."]}}